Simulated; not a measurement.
{"what": "Modifying a surface, as before an etch: NH₂ replaced by Cl, on GaN(0001), with NH₂ on three in four of the top Ga atoms and NH₃ on the rest", "coverage": "1 exchange in the cell, which is 1.0 per nm², or 1/12 for each (1×1) cell of the unreconstructed face", "series": "The coverage changes, through 1, 3, 6 and 9 in the cell.", "method": "Plane-wave PAW DFT in our DFT code, with a smooth cutoff centred on 570 eV, a Γ-centred 2×2 mesh, a dipole correction, and Gaussian smearing of 0.02 eV, extrapolated to zero. Slabs and gases were relaxed in r²SCAN+rVV10. RPBE, rev-vdW-DF2 and HSE06 are single points on the r²SCAN+rVV10 structures and lattice, and of those only rev-vdW-DF2 has dispersion. The cell keeps the untreated lattice, so a modified layer can be strained. Energies have no zero-point, thermal or spin–orbit terms, and none is a barrier. Each slab's energy had a search for lower electronic states, spin-polarised ones included (a lighter one in HSE06). Each gas is the lowest of a few shapes, in each functional's own lowest spin, which needn't be the measured ground state.", "starting_surface": "Ga₄₈H₃₆N₆₀, over 104.9 Å². The slab was cut from the bulk crystal, with 4 bilayers, and H on three in four of the back's N atoms, which fills its bands. The lowest 2 bilayers and those H are held. The best arrangements from annealing with the learned potential PET-MAD-S were at most 0.01 eV lower in DFT. The slab is undoped, so the field of the crystal's spontaneous polarisation isn't screened by carriers.", "search": "Basin hopping with short anneals, on the learned potentials PET-MAD-XS and PET-MAD-S (1.6), which have no spin, tried 4,483 structures, with the added atoms on the surface, in its bonds and beneath it. The lowest structures on like materials and with other added elements were also tried here, first on a learned potential. The surface's own atoms could move, but none was added or lost beyond the exchange, which fixes only the net composition. A structure didn't count if a molecule had come off (but for a hydride that hydrogen bonds hold), if two like added atoms had bonded, if one lay among the held atoms, or if it stood over 6 Å above the starting top. DFT calculated 14 of them and relaxed 11, with PET-MAD-S choosing the optimiser's steps. The lowest in this cell needn't be the real surface's form, nor one that it can reach.", "known_errors": "This surface's values haven't been checked against measurements. On elemental metals, r²SCAN+rVV10 overbound 14 measured adatoms by a mean 12% of their bonds (0.41 eV), and RPBE erred by 5%. Against nine measured enthalpies of reactions among main-group gases, the bare electronic energies were off by a mean 2% (0.16 eV) in r²SCAN+rVV10, 8% in RPBE, 5% in rev-vdW-DF2 and 2% in HSE06. Against four of tungsten's fluorides, which also lack spin–orbit coupling, r²SCAN+rVV10 overbound by a mean 7% (0.9 eV). Removal energies haven't been checked against measurements, and aren't etch rates. They can jump by several eV between coverages, with how well the hole heals. Of about 1,600 whose remaining atoms another calculation also reached, a fifth were over 10% lower with the rest in its lowest known form. RPBE's removal energies can be far below the others'. In one test each on Si, TiN and HfO₂, relaxing the slabs in RPBE at its own volume raised them by 1, 5 and 19% (up to 0.65 eV), which closed under a fifth of that difference. A second search, twice as hard and from another seed, ended over 0.05 eV a cell above or below the first in 3 of 78 plain overlayers, and in 33 of 76 rebuilt layers. Those 33 differed by a median 3% of the mean reaction energy (0.04 eV), and four by over 10%. On the same structures and one k-point, VASP differed from our DFT code by a mean 0.7% in both 173 reaction energies (0.01 eV) and 100 removal energies (0.03 eV).", "lowest_structure_in_r²SCAN+rVV10": "The added atoms lie on the surface, and break none of its back bonds.", "reaction_energies_eV (negative is downhill)": [{"reaction": "NH₂(surface) + HCl(g) → Cl(surface) + NH₃(g)", "mean_from_the_starting_surface": {"r²SCAN+rVV10": -1.33, "RPBE": -1.26, "rev-vdW-DF2": -1.29, "HSE06": -1.32}, "methods_on_its_sign": "they agree"}, {"reaction": "NH₂(surface) + 1/2 Cl₂(g) → Cl(surface) + 1/2 N₂(g) + H₂(g)", "mean_from_the_starting_surface": {"r²SCAN+rVV10": -1.3, "RPBE": -1.36, "rev-vdW-DF2": -1.31, "HSE06": -1.19}, "methods_on_its_sign": "they agree"}], "the_modified_layer": {"about": "All in r²SCAN+rVV10, as means over each group. For the surface's own atoms, two numbers are the values before and after the modification. Bonds are judged by distance. A back bond joins two of the starting surface's atoms, other than H and terminal groups, and counts as broken once it's 25% longer or another atom has gone into it. ICOHP (more negative for a stronger covalent bond, and not a bond energy) and the bond order ICOBI come from our DFT code's own, still provisional projection, and compare only between bonds of the same elements. Bader's charges are left out where their basins are in doubt. Löwdin's depend on the projection, and show only trends.", "added_atoms": [{"atoms": "1 Cl, bonded to 1 Ga", "height_over_those_Å": 2.31, "Bader_charge_e": -0.68, "Löwdin_charge_e": -0.34, "Cl–Ga": {"length_Å": 2.306, "ICOHP_eV": -5.13, "ICOBI": 0.63}}], "lowest_and_highest_added_atom_over_the_starting_top_Å": [-0.23, -0.23], "mean_distance_to_the_nearest_like_added_atom_Å": {"Cl": 11.01}, "the_surface's_atoms": [{"atoms": "1 Ga, bonded to 1 Cl of the added atoms", "rise_Å": -0.11, "Bader_charge_e": [1.69, 1.65], "change_of_Löwdin_charge_e": -0.05, "back_bonds_an_atom": {"before": 3.0, "kept": 3.0}, "kept_back_bonds": {"to": "N", "length_Å": [1.948, 1.919], "ICOHP_eV": [-5.66, -5.97], "ICOBI": [0.665, 0.712]}}], "broken_back_bonds_in_the_cell": 0}, "levels_eV": {"about": "The edges are the highest filled and lowest empty levels on the mesh, from the vacuum over the top face. The whole slab's are often states of its untreated back, so the upper half's take only levels with a third or more of their weight above about the starting slab's middle, and can jump by 1 eV or more as a level crosses that share. They are a thin slab's, which may be surface states, and aren't the bulk's ionisation energy or electron affinity.", "edges": {"r²SCAN+rVV10": {"before": {"whole_slab": [-5.29, -2.61], "upper_half": [-5.29, -1.78]}, "after": {"whole_slab": [-5.59, -2.92], "upper_half": [-5.59, -2.07]}}, "HSE06": {"before": {"whole_slab": [-5.84, -2.39], "upper_half": [-5.84, -1.61]}, "after": {"whole_slab": [-6.15, -2.71], "upper_half": [-6.15, -1.9]}}}, "rise_of_the_vacuum_level_over_the_held_atoms'_potential": {"r²SCAN+rVV10": 0.31, "RPBE": 0.3, "rev-vdW-DF2": 0.29, "HSE06": 0.32}}, "other_structures": {"others_that_r²SCAN+rVV10_relaxed_to_within_0.01_to_0.2_eV_a_cell": 4}, "structure": {"about": "Relaxed in r²SCAN+rVV10, in Cartesian Å, and without its 81 deepest atoms.", "cell": [[11.006, 0.0, 0.0], [-5.503, 9.531, 0.0], [0.0, 0.0, 31.0]], "added": ["Cl 1.85 0.00 13.60"], "others": ["H -3.51 7.16 13.76", "H -0.14 1.34 13.76", "H 7.55 5.53 13.74", "H 9.54 2.28 13.74", "H -1.72 7.98 13.73", "H 3.92 1.20 13.73", "H 7.52 2.37 13.72", "H 3.82 5.10 13.71", "H 1.52 2.41 13.71", "H 2.67 3.51 13.69", "H 1.79 8.66 13.69", "H 6.63 3.70 13.69", "H -0.20 8.50 13.69", "H 1.88 5.46 13.65", "H 4.45 8.85 13.65", "H 5.30 7.39 13.64", "H 1.05 6.82 13.63", "H 8.11 0.51 13.62", "H -1.73 4.33 13.61", "H 5.41 5.23 13.60", "H -0.02 4.30 13.59", "H -0.84 5.78 13.58", "H 4.74 2.66 13.56", "H 5.60 1.17 13.55", "H 3.60 7.38 13.53", "N 1.75 3.31 13.31", "N -0.82 7.78 13.31", "N 9.96 1.46 13.31", "N 7.49 3.30 13.31", "N 7.23 0.07 13.31", "N 4.62 4.64 13.31", "N 7.12 6.34 13.31", "N 1.93 6.41 13.30", "N 4.72 1.66 13.29", "N 4.48 7.89 13.28", "N -0.87 4.79 13.28", "Ga 7.33 6.34 11.42", "Ga 10.08 1.59 11.42", "Ga -0.90 7.92 11.41", "Ga 1.83 3.19 11.41", "Ga 7.35 3.19 11.40", "Ga 1.83 9.53 11.40", "Ga 4.59 4.76 11.40", "Ga 1.84 6.36 11.39", "Ga 4.60 1.60 11.30", "Ga 4.57 7.94 11.30", "Ga 1.84 0.01 11.29", "Ga -0.91 4.77 11.29", "N 0.91 1.59 10.75", "N -1.83 9.53 10.74", "N -4.59 7.94 10.74", "N 6.42 4.76 10.74", "N 0.92 7.94 10.73", "N -1.85 6.36 10.73", "N -1.83 3.17 10.73", "N 3.66 3.18 10.73", "N 6.43 1.60 10.72", "N 9.17 0.00 10.72", "N 3.67 6.34 10.72", "N 0.93 4.77 10.71"]}, "run_times": ["r²SCAN+rVV10 relaxation of the starting surface in our DFT code, with other functionals' single points (144 atoms): 469 s on 16 vCPUs (AMD EPYC).", "r²SCAN+rVV10 relaxations of a gas in our DFT code, with other functionals' single points, 5 runs (2 to 4 atoms): 29 to 291 s each on 8 vCPUs (AMD EPYC).", "r²SCAN+rVV10 relaxations with the treatment undone, in our DFT code (144 atoms): 908 s on 16 vCPUs (Intel Xeon).", "HSE06 single points in our DFT code, from r²SCAN+rVV10's states, 2 runs (142 to 144 atoms): 39 to 54 s each on one H100.", "basin hopping on the learned potentials PET-MAD-XS and PET-MAD-S (1.6), 2 runs (142 atoms): 2,027 to 2,358 s each on 16 vCPUs (AMD EPYC).", "r²SCAN+rVV10 relaxations of a coverage's candidates in our DFT code, with other functionals' single points (142 atoms): 5,912 s on 16 vCPUs (Intel Xeon).", "relaxations with a learned potential, and not DFT, 3 runs (142 atoms): 1 to 2 s each on one shared H100.", "a look for atoms to remove, on the learned potential PET-MAD-S (1.6): 1 s on 16 vCPUs (AMD EPYC)."]}